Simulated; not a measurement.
{"material": "A free film of tetragonal (P4₂/nmc) HfO2 with (112) faces, 6 layers of cations thick, at its crystal's own lattice, bare", "series": ["A free film of tetragonal (P4₂/nmc) HfO2 with (112) faces, at its crystal's own lattice, bare. What changes is the thickness.", "A free film of HfO2 with faces that come from the fluorite cube's {110}, 6 layers of cations thick, at its crystal's own lattice, bare. What changes is the phase and its face.", "A free film of a compound in the phase tetragonal (P4₂/nmc) with (112) faces, 6 layers of cations thick, at its crystal's own lattice, bare. What changes is the compound."], "method": "Plane-wave PAW DFT in VASP 6.6.1, with static nuclei and a 600 eV cutoff, on a neutral periodic film of Hf12O24 with 14 Å of vacuum and a dipole correction. It was cut from the crystal's r²SCAN+rVV10 structure (indexed on a cell of 3.565, 3.565 and 5.157 Å at 90.0°, 90.0° and 90.0°), with a face of 5.042 × 7.212 Å at 90.0°. Energies are on a 2×1 k-mesh that is shifted off Γ. Levels are on a 2×2 one with Γ, which can miss a band's edge, and so are HSE06's energies, as differences from r²SCAN+rVV10's. One-shot HSE06 is HSE06's energy and levels on r²SCAN+rVV10's orbitals, without self-consistency. There is no vibrational energy, substrate or electrode. The learned potential PET-MAD, with an electrostatic term of ours, relaxed 226 arrangements of a face on 1 cut between the layers of cations, with the inside held, and then 32 whole films. It also relaxed 32 starts made from the forms that like films take at another thickness or strain, in a smaller cell or in a like compound. With steps from PET-MAD, r²SCAN+rVV10 relaxed 7 structures, and this is the lowest that keeps the phase. The others ended -0.63, -0.63, -0.63, -1.08, -1.08 and -1.08 eV from it. No larger cell was searched, and no other phase unless this film or a like one fell into it. It was held to the symmetry that it was cut with. The other functionals' values are single points on that structure and on its crystal's. By our own marks, a film keeps its phase if at most a twentieth of its middle layers' bonds break, as few are new, and as vectors they lie within 0.3 Å of the crystal's on average, and keep 40% of the differences between their lengths. A bond that moves by over 1.2 Å counts as broken.", "known_errors": ["r²SCAN+rVV10's bare surface energies, as means over Wulff shapes, against 17 measured on oxides, nearly all by calorimetry on powders: 28% off on average (our mark is 25%), and 7 are too large in size; the changes between them are 79% off (mark 50%), and 37 of 49 go the right way. This missed our marks. The measurements disagree too: monoclinic ZrO2 has 3.45 J/m² by its heat of solution (Radha et al., 2009), and 1.93 by that of adsorbing water (Drazin and Castro, 2015).", "r²SCAN+rVV10's shifts of the outer atoms, against 18 from diffraction on TiO2, Al2O3, MgO and ZnO: 64% off on average (our mark is 40%), and 12 are too large in size; 16 of 18 have the right sign. This missed our marks.", "The crystals' ionisation energies in HSE06, one-shot or self-consistent, against 9 from photoemission on oxides and GaN: 7% off on average (our mark is 10%), and 3 are too large in size; the changes between them are 71% off (mark 50%), and 24 of 27 go the right way. This missed our marks.", "A search with twice the effort, from another seed, found a lower form, by over 0.02 J/m², in 0 of 40 bare films that keep their phase. The largest gain was 0.00 J/m², or 0% of their mean surface energy.", "The records give the forms so found, but a film with no such start may have missed as much.", "In PBEsol, Quantum ESPRESSO's energies for each area differ from VASP's by 1.1% on average, in 82 of our bare films.", "On average over the 348 of our bare HfO2 films that had both, one-shot HSE06 differs from self-consistent HSE06 by 0.3% in the energy for each area, +0.05 eV (+0.6%) in the ionisation energy and +0.13 eV (+2.5%) in the gap.", "Another code, our DFT code, with its own PAW files, puts the polar, antipolar and tetragonal crystals' r²SCAN+rVV10 energies over the monoclinic's within 2.1 meV per cation of VASP's, and within 3.5%."], "thickness_at_the_crystal's_density_nm": 1.08, "r²SCAN+rVV10_phase": "Of the 64 bonds that its middle has as cut, it has broken 0, and it has made 0 new. As vectors they lie 0.19 Å from the crystal's, and have 74% of the differences between their lengths. The coordination there is 6.9. So it keeps its phase, but only while its symmetry is held. Without its symmetry, the lowest film that was found lies 1.08 eV a cell (90 meV per cation) lower in r²SCAN+rVV10, at the same lattice. Of the 64 bonds that that one's middle has as cut, it has broken 14, and it has made 0 new. As vectors they lie 0.76 Å from the crystal's, and have -109% of the differences between their lengths. The coordination there is 6.9. So it has left its phase, as it was cut. Of the compound's crystals that we calculated, each turned and strained to fit, the nearest to its middle is polar orthorhombic (Pca2₁), with the atoms a root-mean-square 0.10 Å off, and the next is rhombohedral (R3), at 0.30 Å.", "energies": {"about": "The film's energy over that of its crystal, for the area of its two faces, so it's their mean.", "surface_energy_J_per_m2": {"r²SCAN+rVV10": 2.077, "r²SCAN": 1.829, "PBEsol": 1.69, "LDA": 1.899, "one-shot HSE06": 1.693, "HSE06": 1.687, "spread_as_percent_of_the_main_value": 19}, "the_compound's_usual_phase": "monoclinic (P2₁/c)", "the_film's_energy_over_that_phase's_crystal_meV_per_cation": {"r²SCAN+rVV10": 913.5, "r²SCAN": 839.4, "PBEsol": 774.1, "LDA": 833.0, "one-shot HSE06": 796.0, "HSE06": 792.8}, "its_own_crystal's_part_of_that_meV_per_cation": {"r²SCAN+rVV10": 127.8, "r²SCAN": 147.5, "PBEsol": 134.8, "LDA": 114.6, "one-shot HSE06": 155.5, "HSE06": 154.7}}, "r²SCAN+rVV10_stress": {"about": "The film's stress beyond its crystal's, as the mean of its two faces. It's positive where a face would shrink, and x is along the cell's first axis.", "surface_stress_N_per_m": {"xx": -2.59, "yy": 5.56, "xy": -0.02}}, "levels_eV": {"the_top's_vacuum_over_the_bottom's": {"r²SCAN+rVV10": 0.0, "r²SCAN": 0.0, "PBEsol": 0.0, "LDA": 0.0, "HSE06": 0.0}, "about_the_edges": "Against the vacuum beside each face. The film's own edges are its last filled and first empty levels, wherever in the film they lie. The crystal's edges are those of the bulk, placed by the mean potential at the middle layers' cations, so they leave out surface states and confinement.", "the_film's_own_edges": {"r²SCAN+rVV10": {"top": {"ionisation_energy": 5.51, "electron_affinity": 1.47}, "bottom": {"ionisation_energy": 5.51, "electron_affinity": 1.47}, "gap": 4.04}, "one-shot HSE06": {"top": {"ionisation_energy": 6.26, "electron_affinity": 1.26}, "bottom": {"ionisation_energy": 6.26, "electron_affinity": 1.26}, "gap": 5.01}, "HSE06": {"top": {"ionisation_energy": 6.18, "electron_affinity": 1.31}, "bottom": {"ionisation_energy": 6.18, "electron_affinity": 1.31}, "gap": 4.87}}, "the_crystal's_edges": {"r²SCAN+rVV10": {"top": {"ionisation_energy": 6.35, "electron_affinity": 1.17}, "bottom": {"ionisation_energy": 6.35, "electron_affinity": 1.17}, "gap": 5.17}, "one-shot HSE06": {"top": {"ionisation_energy": 7.06, "electron_affinity": 0.71}, "bottom": {"ionisation_energy": 7.06, "electron_affinity": 0.71}, "gap": 6.35}, "HSE06": {"top": {"ionisation_energy": 7.0, "electron_affinity": 0.75}, "bottom": {"ionisation_energy": 7.0, "electron_affinity": 0.75}, "gap": 6.25}}}, "r²SCAN+rVV10_structure": {"about": "Coordinations are Hoppe's effective ones, with their weighted bond lengths. An anion's charge is Bader's, with its hydrogens'. A face's anions are those down to 1.2 Å under its outer layer of cations.", "space_group_within_0.05_A": "P2_1/c", "its_cut_leaves_two_like_faces": true, "the_crystal": {"coordination": 6.8, "bond_A": 2.143, "bader_charge_e": 2.67, "anions": ["8 O on 4 cations at 2.21 Å, -1.34 e"]}, "layers_of_cations_from_the_top": {"coordination": [5.2, 6.9, 6.9, 6.9, 6.9, 5.2], "bond_A": [2.078, 2.151, 2.146, 2.146, 2.151, 2.078], "bader_charge_e": [2.59, 2.67, 2.68, 2.68, 2.67, 2.59]}, "spacings_between_them_A": [1.36, 2.093, 1.579, 2.093, 1.36], "their_changes_from_the_crystal's_percent": [-24.6, 16.1, -12.4, 16.1, -24.6], "each_face's_anions_and_any_foreign_ones_inside": {"top": ["4 O on 3 cations at 2.16 Å, -1.31 e"], "bottom": ["4 O on 3 cations at 2.16 Å, -1.31 e"]}, "cell_A": [[5.042, 0.0, 0.0], [0.0, 7.212, 0.0], [0.0, 0.0, 23.2]], "fractional_positions": {"O": "0.2395 0.0883 0.6986; 0.7605 0.5883 0.6986; 0.7587 0.0527 0.6902; 0.2413 0.5527 0.6902; 0.2613 0.8318 0.6207; 0.7387 0.3318 0.6207; 0.7569 0.8003 0.6103; 0.2431 0.3003 0.6103; 0.2707 0.5863 0.5455; 0.7293 0.0863 0.5455; 0.7705 0.5423 0.5313; 0.2295 0.0423 0.5313; 0.2705 0.3261 0.4687; 0.7295 0.8261 0.4687; 0.7707 0.2821 0.4545; 0.2293 0.7821 0.4545; 0.2569 0.0681 0.3897; 0.7431 0.5681 0.3897; 0.7613 0.0366 0.3793; 0.2387 0.5366 0.3793; 0.7413 0.3156 0.3098; 0.2587 0.8156 0.3098; 0.2605 0.2801 0.3014; 0.7395 0.7801 0.3014", "Hf": "0.0121 0.3163 0.6828; 0.9879 0.8163 0.6828; 0.5018 0.5686 0.6242; 0.4982 0.0686 0.6242; 0.0054 0.8040 0.5340; 0.9946 0.3040 0.5340; 0.5054 0.0644 0.4660; 0.4946 0.5644 0.4660; 0.0018 0.2998 0.3758; 0.9982 0.7998 0.3758; 0.5121 0.5521 0.3172; 0.4879 0.0521 0.3172"}}, "run_times": ["a crystal's r²SCAN+rVV10 relaxation in VASP, with steps from PET-MAD, 6 runs (12 atoms): 264 to 519 s each on 8 vCPUs (AMD EPYC).", "a search of the faces with the learned potential PET-MAD, 2 runs (36 atoms): 208 to 391 s each on 16 vCPUs (AMD EPYC).", "a film's r²SCAN+rVV10 relaxation in VASP, with steps from PET-MAD, 10 runs (36 atoms): 313 to 2,192 s each on 16 vCPUs (AMD EPYC, Intel Xeon).", "relaxations with the learned potential PET-MAD, 3 runs (36 atoms): 114 to 118 s each on 8 vCPUs (AMD EPYC).", "a film's single points in VASP, in r²SCAN+rVV10, r²SCAN, PBEsol and the LDA, with Bader's charges by critic2 (36 atoms): 345 s on 16 vCPUs (AMD EPYC).", "a film's one-shot HSE06 single point in VASP, after one in r²SCAN+rVV10 (36 atoms): 374 s on 16 vCPUs (AMD EPYC).", "a film's HSE06 single point in VASP, after one in r²SCAN+rVV10 (36 atoms): 1,709 s on 32 vCPUs (AMD EPYC).", "a crystal's single points in VASP, in r²SCAN+rVV10, r²SCAN, PBEsol and the LDA, with Bader's charges by critic2, 2 runs (12 atoms): 172 to 288 s each on 8 vCPUs (AMD EPYC, Intel Xeon).", "a crystal's one-shot HSE06 single point in VASP, after one in r²SCAN+rVV10, 3 runs (12 atoms): 135 to 157 s each on 8 vCPUs (AMD EPYC).", "a crystal's HSE06 single point in VASP, after one in r²SCAN+rVV10, 3 runs (12 atoms): 583 to 984 s each on 32 vCPUs (AMD EPYC).", "a crystal's r²SCAN+rVV10 relaxation in VASP, with steps from PET-MAD, 3 runs (12 to 24 atoms): 415 to 482 s each on 16 vCPUs (AMD EPYC).", "a crystal's single points in VASP, in r²SCAN+rVV10, r²SCAN, PBEsol and the LDA, with Bader's charges by critic2 (12 atoms): 176 s on 16 vCPUs (AMD EPYC)."]}